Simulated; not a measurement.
{"formula": "PbO", "space_group": "Pmn2_1", "property": "spin–orbit splittings at the band edges", "method": {"name": "r²SCAN with spin–orbit coupling", "program": "dft", "known_error": "In our tests on 11 semiconductors with no atom heavier than tellurium, r²SCAN's split-off energies were typically 5% under the measured ones (in Carrier and Wei, arXiv:cond-mat/0403409), while its gaps are usually too narrow, and its spin splittings have had only one test against measurement (Sakano et al., arXiv:1205.3005)."}, "notes": ["The bands, and so the gap, were made self-consistent with spin–orbit coupling, with no atom moved.", "Coordinates of k are in the reciprocal axes of the conventional cell.", "The remaining notes are on the crystal's structure and ground state.", "The gap in r²SCAN+rVV10 is typically 20 to 30% too narrow, by our tests.", "With spin–orbit coupling a gap in r²SCAN+rVV10 is usually too narrow, so it needn't be nearer the real one than the gap without."], "caution": "The crystal's structure or ground state is in some doubt; see the notes after the results.", "values": {"r²SCAN_gap_without_the_coupling_eV": 2.12, "r²SCAN_gap_with_the_coupling_eV": 1.92, "valence_top_at": "Γ", "conduction_bottom_at": "near k = (0.4, 0.5, 0)", "valence_spin_splitting_meV": 0, "valence_spin_splitting_coefficient_α_eV_Å": "under 0.05", "conduction_spin_splitting_meV": 250}, "measured": ["Measured on PbO (phase not stated): band gap 1.9 eV (298 K).", "Measured on PbO (α-PbO litharge, tetragonal, P4/nmm): band gap 1.92 eV.", "Measured on PbO (tetragonal alpha-PbO, P4/nmm): band gap 1.9 eV (optical measurement)."], "structure": {"cell": {"a": 3.489, "b": 6.042, "c": 3.567}, "sites": [["Pb", "2a", 0, 0.2292, 0], ["O", "2a", 0, 0.8657, 0.0882]], "relaxed_in": "r²SCAN+rVV10", "starting_structure": "a calculated one from the Alexandria database"}, "ground_state": {"method": "r²SCAN+rVV10", "program": "dft", "energy_above_hull_meV_per_atom": 35, "magnetic_order": "none"}, "notes_on_the_results": {"notes": ["Without the coupling, neither edge is a threefold level that lies clear of the other bands, so no split-off energy is given.", "Spins at the valence edge: the band's two branches lie within 1 meV of each other. Near Γ they have no splitting that is linear in k, or one with a coefficient under 0.05 eV Å. The fit gives about 0.031, which is too small to be resolved here.", "Spins at the conduction edge: the band's two branches lie 246 meV apart. The edge lies 0.181 Å⁻¹ from the zone-boundary point k = (0.5, 0.5, 0), where time reversal makes them meet, and 527 meV lower than the band there. That is more than the splitting, so the edge has been moved by something else, and no linear coefficient describes it. Close to that point the band's branches part by 2αk, with α of 4.83 eV Å along [1 0 0] and next to nothing across it, which doesn't count as the edge's.", "The remaining notes are on the crystal's structure and ground state.", "The crystal lies 35 meV per atom above another structure of this formula, a measured one (COD 9012701) in space group P4/nmm."]}, "run_times": {"this_property": ["r²SCAN single point, 2 runs (4 atoms): 4 s (120 k-points) and 6 s (486 k-points) on 4 vCPUs (AMD EPYC).", "r²SCAN single point with band energies, 3 runs (4 atoms, 120 k-points): from 4 s (bands at 32 k-points) to 5 s (bands at 166 k-points) on 4 vCPUs (AMD EPYC), summing to 13 s.", "r²SCAN+SOC single point with band energies (4 atoms, 120 k-points, with a search for the band edges over many further k-points): 18 s on 4 vCPUs (AMD EPYC).", "Together these used 2.7 vCPU-minutes."]}}